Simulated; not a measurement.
{"formula": "Bi3SbTe6", "space_group": "P2_1/m", "property": "Seebeck coefficient against doping and temperature", "of": {"carriers": "holes"}, "method": {"name": "Boltzmann equation at a constant relaxation time, on HSE06's bands with spin–orbit coupling, as our own script fitted them to its levels and r²SCAN's", "program": "The DFT code and BoltzTraP2 26.3.1", "known_error": "In our tests on 16 doped crystals with gaps under 1 eV in r²SCAN, it missed 66 measured coefficients by 20 μV/K in the median, and nine in ten by under 70. Our checks add no k-points between the lines that a note describes, so a value can occasionally be off by several times what they show, above all where many bands cross near an edge, as in a supercell."}, "notes": ["The undoped values hang on the gap, and the coefficient above all on the assumption that electrons and holes have the same relaxation time. At 300 K they hold only for a perfect crystal, since a real one's defects can outnumber so few carriers.", "Each mass is that of one parabolic band with as many holes and the same conductivity or Seebeck coefficient. Those are of the holes alone, and count the undoped crystal's own among them.", "The values without an axis are for grains of all orientations side by side. In so low a symmetry the axes are the conductivity's principal ones, which are found anew at each doping and temperature.", "While one sign of carrier conducts, the coefficient depends on how the relaxation time changes with energy, and not on its length. The second set of values has scattering in proportion to the density of states, which in doped crystals missed measurements by more, nearly always falling short, and sometimes had the wrong sign.", "The highest power factor is sought among the dopings of 10¹⁷ to 10²¹ per cm³ that give the coefficient the carriers' own sign, and leave the Fermi level within 0.5 eV of the gap.", "Doping only moves the Fermi level in the static crystal's bands, which is crude at 10²¹ per cm³. Phonon drag and polarons are left out, and whether the crystal can be so doped or so heated isn't calculated.", "The remaining notes are on the crystal's structure and ground state.", "The ground state's band edges weren't searched for again with spin–orbit coupling, so its gap with that may be too wide. The ground state's two gaps alone don't show whether spin–orbit coupling has inverted the bands.", "Without spin–orbit coupling, the gap in r²SCAN+rVV10 of a compound of Pb, Bi or Po can be far wider than the real one, as it is in PbTe and Bi₂Te₃.", "With spin–orbit coupling a gap in r²SCAN+rVV10 is usually too narrow, unless the bands are inverted, so it needn't be nearer the real one than the gap without."], "caution": "Some of these results are doubtful; see the notes after them.", "structure": {"cell": {"a": 13.019, "b": 4.34, "c": 13.323, "beta": 109.01}, "sites": [["Bi", "2e", 0.0502, 0.25, 0.3321], ["Bi", "2e", 0.424, 0.25, 0.8574], ["Bi", "2e", 0.6513, 0.25, 0.5651], ["Sb", "2e", 0.816, 0.25, 0.0295], ["Te", "2e", 0.0264, 0.25, 0.8834], ["Te", "2e", 0.2411, 0.25, 0.2613], ["Te", "2e", 0.388, 0.25, 0.0692], ["Te", "2e", 0.4337, 0.25, 0.6124], ["Te", "2e", 0.7548, 0.25, 0.2152], ["Te", "2e", 0.8688, 0.25, 0.5078]], "relaxed_in": "r²SCAN+rVV10", "starting_structure": "a calculated one from the Alexandria database"}, "values": {"net_doping_per_cm3": [1e+18, 1e+19, 1e+20, 1e+21], "seebeck_coefficient_microvolt_per_K": {"300 K": [515, 319, 139, null], "600 K": [null, 386, 223, 77], "900 K": [null, null, 258, 113]}, "seebeck_coefficient_with_scattering_by_density_of_states_microvolt_per_K": {"300 K": [null, null, null, null], "600 K": [null, 308, null, 34], "900 K": [null, null, 177, null]}, "seebeck_coefficient_by_axis_microvolt_per_K": {"best conducting": {"300 K": [null, null, null, null], "600 K": [null, null, null, null], "900 K": [null, null, null, null]}, "second": {"300 K": [null, null, null, null], "600 K": [null, null, null, null], "900 K": [null, null, null, null]}, "third": {"300 K": [null, null, null, null], "600 K": [null, null, null, null], "900 K": [null, null, null, null]}}, "conductivity_over_relaxation_time_1e18_per_ohm_m_s": {"300 K": [null, null, null, null], "600 K": [null, null, null, null], "900 K": [null, null, null, null]}, "conductivity_over_relaxation_time_by_axis_1e18_per_ohm_m_s": {"best conducting": {"300 K": [null, null, null, null], "600 K": [null, null, null, null], "900 K": [null, null, null, null]}, "second": {"300 K": [null, null, null, null], "600 K": [null, null, null, null], "900 K": [null, null, null, null]}, "third": {"300 K": [null, null, null, null], "600 K": [null, null, null, null], "900 K": [null, null, null, null]}}, "undoped_seebeck_coefficient_microvolt_per_K": {"300 K": null, "600 K": null, "900 K": null}, "undoped_seebeck_coefficient_with_scattering_by_density_of_states_microvolt_per_K": {"300 K": null, "600 K": null, "900 K": null}, "undoped_seebeck_coefficient_by_axis_microvolt_per_K": {"best conducting": {"300 K": null, "600 K": null, "900 K": null}, "second": {"300 K": null, "600 K": null, "900 K": null}, "third": {"300 K": null, "600 K": null, "900 K": null}}, "undoped_conductivity_over_relaxation_time_1e18_per_ohm_m_s": {"300 K": null, "600 K": null, "900 K": null}, "undoped_conductivity_over_relaxation_time_by_axis_1e18_per_ohm_m_s": {"best conducting": {"300 K": null, "600 K": null, "900 K": null}, "second": {"300 K": null, "600 K": null, "900 K": null}, "third": {"300 K": null, "600 K": null, "900 K": null}}, "undoped_carriers_of_each_sign_per_cm3": {"300 K": 3100000000000000.0, "600 K": 1.2e+18, "900 K": 1.1e+19}, "fermi_level_below_the_valence_band_top_eV": {"300 K": [-0.09, -0.03, 0.04, 0.17], "600 K": [-0.23, -0.14, -0.02, 0.16], "900 K": [-0.26, -0.23, -0.09, 0.14]}, "conductivity_mass_in_electron_masses": {"300 K": [null, null, null, null], "600 K": [null, null, null, null], "900 K": [null, null, null, null]}, "seebeck_mass_in_electron_masses": {"300 K": [1.2, 1.2, 1.2, null], "600 K": [null, 1.3, 1.3, 1.3], "900 K": [null, null, 1.3, 1.4]}, "highest_power_factor_over_relaxation_time_1e10_W_per_m_K2_s": {"300 K": null, "600 K": null, "900 K": null}, "doping_at_that_power_factor_per_cm3": {"300 K": null, "600 K": null, "900 K": null}, "seebeck_coefficient_at_that_power_factor_microvolt_per_K": {"300 K": null, "600 K": null, "900 K": null}, "gap_of_these_bands_eV": 0.48}, "ground_state": {"method": "r²SCAN+rVV10", "program": "dft", "energy_above_hull_meV_per_atom": 43, "magnetic_order": "none"}, "notes_on_the_results": {"notes": ["The bands are r²SCAN's, corrected by a fit to HSE06's own levels at 35 k-points. Near the edges the fit misses a point that is left out of it by about 4 meV, on average.", "The bands have a gap of 0.48 eV, against a gap of 0.38 eV in r²SCAN with spin–orbit coupling. HSE06 was made self-consistent on a thin k-mesh, which can widen a narrow gap by about 0.05 eV.", "The sums count the calculated bands' states within 1.2 eV of the band edges, with BoltzTraP2's limit on the Fermi function's argument (fd._FD_XMAX) set to 60. For the second set, our script finds the mean squared velocity at each energy in bins of 0.005 meV, on up to eight randomly shifted k-meshes.", "BoltzTraP2 interpolated the bands from 2,500 k-points that symmetry leaves distinct, and misses further points near the edges by about 1 meV. The crystal's lattice planes lie up to 12.6 Å apart, so each k-point near a band edge was put on a line of 16 across the zone, at right angles to those planes. As a check, the sums were repeated with lines of half as many, and with a Fourier series that is smoother from one line to the next, each time with other random shifts. That changes the given tables of Seebeck coefficients and conductivities by 5% or less, with a coefficient's size taken as at least 86 μV/K and at most 500. Any that it changes by over 5%, or doesn't give, is null, as is an axis's coefficient wherever its conductivity is. So is any mass or power factor that rests on one, or itself changes by over 10%, or whose best doping isn't settled.", "The undoped crystal's own electrons and holes change the coefficient by 10 μV/K or more up to 10¹⁹ per cm³ at 600 K and up to 10²⁰ at 900 K, and the second set's often at heavier doping and lower temperature too. Those values, of which some even have their sign reversed, hang on the gap, and on giving electrons and holes the same relaxation time."]}, "run_times": {"this_property": ["r²SCAN single point, 2 runs (20 atoms): 22 s (18 k-points) and 38 s (56 k-points) on 4 vCPUs (Intel Xeon).", "r²SCAN single point with band energies, 3 runs (20 atoms, 36 k-points): from 36 s (bands at 37 k-points) to 51 s (bands at 72 k-points) on 4 vCPUs, summing to 2.2 min.", "r²SCAN single point with band energies (20 atoms, 36 k-points, bands at 42 k-points): 3 s on one H100 GPU.", "r²SCAN+SOC single point with band energies, 55 runs (20 atoms, 36 k-points): from 42 s (bands at 5 k-points) to 15 min (bands at 50 k-points) on 16 vCPUs, summing to 3.5 h.", "Gaussian-process model of a hybrid's correction to the bands, 3 runs: 5 to 6 s each on 4 vCPUs (AMD EPYC), summing to 16 s.", "HSE06+SOC single point with band energies, 5 runs (20 atoms, 8 k-points, bands at 6 k-points, light settings): 15 to 22 min each on 8 vCPUs, summing to 90 min.", "BoltzTraP2, band interpolation and Boltzmann transport, 3 runs (20 atoms, 19 bands): from 45 s (1,260 irreducible k-points) to 75 s (2,500 irreducible k-points) on 4 vCPUs (Intel Xeon), summing to 3.1 min.", "Together these used 68 vCPU-hours and 3 s of an H100."]}}